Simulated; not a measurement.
{"formula": "LiSrCuO2", "space_group": "P2/c", "property": "band gap", "method": {"name": "HSE06, without phonons or spin–orbit coupling, but for the values that name the coupling", "program": "dft", "known_error": "In our tests on 80 compounds of Cu or Ag, HSE06 missed the measured gap by 0.35 eV on average, and was usually too narrow."}, "notes": ["HSE06's band edges were sought on its k-mesh, at points where the ground state's bands lie at or near their edges, and where its own levels pointed to a narrower gap. So a place that symmetry doesn't fix is usually taken from those bands, and is only rough.", "Coordinates of k are in the reciprocal axes of the conventional cell.", "The remaining notes are on the crystal's structure and ground state.", "r²SCAN binds monovalent Cu in oxides too weakly against divalent Cu and the metal, by about 0.1 eV for each Cu atom in our test against measurement. So it makes Cu₂O unstable against CuO and Cu, though the real one is stable."], "values": {"band_gap_eV": 3.45, "gap_type": "indirect", "valence_top_at": "zone-boundary point k = (0.5, 0, 0)", "conduction_bottom_at": "Γ", "least_direct_gap_eV": 3.74, "least_direct_gap_at": "near k = (0, 0.05, 0)", "band_gap_with_spin_orbit_eV": 3.44}, "structure": {"cell": {"a": 5.573, "b": 4.086, "c": 5.932, "beta": 99.74}, "sites": [["Li", "2e", 0, 0.4775, 0.25], ["Sr", "2f", 0.5, 0.7606, 0.25], ["Cu", "2a", 0, 0, 0], ["O", "4g", 0.2435, 0.2977, 0.0557]], "relaxed_in": "r²SCAN", "starting_structure": "a calculated one from the Alexandria database"}, "ground_state": {"method": "r²SCAN", "program": "dft", "energy_above_hull_meV_per_atom": 92, "band_gap_eV": 2.51, "magnetic_order": "none"}, "notes_on_the_results": {"notes": ["The gap with spin–orbit coupling is HSE06's, less the 0.01 eV that the coupling takes from the gap in r²SCAN on this structure."]}, "run_times": {"this_property": ["HSE06 single point with band energies (10 atoms, 64 k-points, bands at 3 k-points): 15 s on 16 vCPUs (Intel Xeon).", "r²SCAN+SOC single point with band energies (10 atoms, 72 k-points, with a search for the band edges over many further k-points): 17 s on 16 vCPUs (Intel Xeon).", "Together these used 8.5 vCPU-minutes.", "Of these, the runs added for a study of the band edges with spin–orbit coupling (methods run: r²SCAN+SOC) used 4.5 vCPU-minutes.", "A calculation may also rest on runs that weren't added for it."]}}